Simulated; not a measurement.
{"formula": "Cu6Fe2SnS8", "space_group": "P-4m2", "property": "surface energy and band edges", "of": {"face": "(1 1 1)", "terminations": ["Cu2FeSnS4, with Cu4FeS4 at 1.89 Å beneath it as cut", "Cu4FeS4, with Cu2FeSnS4 at 1.89 Å beneath it as cut"]}, "method": {"name": "r²SCAN on a slab, with HSE06 for the band edges that are marked so", "program": "dft", "known_error": "Magnets with a gap are untested, and on ten faces of other crystals ionisation energies were on average 0.8 eV too low in r²SCAN and 0.4 eV off in HSE06, and up to 1.7 and 1.1 too low."}, "notes": ["The slab was started in the crystal's magnetic order, and no other was tried at the face.", "The band edges given are the crystal's own.", "The surface stress is rough: in our test on one face of a metal, it went from 0.8 to 1.9 N/m with the mesh and the thickness.", "The moments are sizes, for each element's outermost atoms, however deep those lie. Each is within a sphere whose radius is about 0.4 of its atom's shortest bond, so a change in that bond at the face changes the value by that alone.", "The slab's two sides differ, so its energy and stress are their means, and any pair of numbers is in the order of the terminations.", "The slab's atoms weren't shaken in DFT, so any distortion that orders the orbitals at the face may have been missed. In our tests with a U on six faces whose ions have a choice of orbitals, shaking lowered two surface energies, by 12 and 23%.", "The slab is bare and stoichiometric. A learned potential (PET-OMat) chose its cut and starting positions, from which r²SCAN relaxed it, with its middle held. A reconstruction may have been missed.", "The values leave out spin–orbit coupling.", "The remaining notes are on the crystal's structure and ground state.", "r²SCAN can choose the wrong magnetic order, or give one to a crystal that really has none."], "caution": "Some of these results are doubtful; see the notes after them.", "values": {"mean_surface_energy_J_per_m2": 0.62, "ionisation_energy_eV": [5.49, 5.38], "electron_affinity_eV": [5.22, 5.11], "ionisation_energy_hse06_eV": [5.74, 5.96], "electron_affinity_hse06_eV": [4.7, 4.92], "work_function_eV": [5.49, 5.38], "mean_tensile_surface_stress_averaged_over_directions_N_per_m": 0.3, "outer_atoms_move_out_from_slab_middle_A": [{"S": {"least": -0.09, "greatest": 0.24}, "Cu": -0.5, "Fe": -0.75, "Sn": 0.18}, {"S": {"least": -0.01, "greatest": 0.25}, "Cu": {"least": -0.73, "greatest": -0.45}, "Fe": -0.06}], "moment_within_spheres_of_topmost_atoms_μB": [{"Fe": 3.21}, {"Fe": 2.99}], "their_moment_within_spheres_in_the_crystal_μB": [{"Fe": 3.14}, {"Fe": 2.99}]}, "structure": {"cell": {"a": 7.555, "c": 5.341}, "sites": [["Cu", "2g", 0, 0.5, 0.5035], ["Cu", "4h", 0.2515, 0.2515, 0], ["Fe", "1a", 0, 0, 0], ["Fe", "1d", 0, 0, 0.5], ["Sn", "1c", 0.5, 0.5, 0.5], ["S", "4j", 0.2427, 0, 0.251], ["S", "4k", 0.2358, 0.5, 0.242]], "relaxed_in": "r²SCAN", "starting_structure": "a measured one from the Crystallography Open Database", "slab": {"atoms": 85, "thickness_A": 18.9, "surface_cell": {"a": 9.25, "b": 9.25, "gamma": 70.5}}}, "ground_state": {"method": "r²SCAN", "program": "dft", "energy_above_hull_meV_per_atom": 9, "magnetic_order": "ferrimagnetic"}, "notes_on_the_results": {"notes": ["Relaxing moves Fe atoms by up to 1.0 Å, so the values are of a face that has rearranged, and may no longer end as it was cut.", "The slab has no gap. That may be because its faces have states of their own or charge passes between them, but also because its d or f electrons have filled other orbitals than in the crystal, so all its values are doubtful.", "HSE06 was run on a mesh that is coarse for a slab with no gap, so its band edges are less sure.", "The cut breaks 7.4 Cu–S (2.26 to 2.34 Å), 2.5 Fe–S (2.27 Å) and 1.2 Sn–S (2.43 Å) bonds per nm², besides 1.2 Cu–Fe (2.69 Å) and 1.2 Fe–Fe (2.67 Å) contacts, for the two new faces together.", "The remaining notes are on the crystal's structure and ground state.", "Calculated moments can open a gap as narrow as this crystal's in one that is really a metal, as r²SCAN's do in TaSe₂, though a real gap may also be wider."]}, "run_times": {"this_property": ["The learned potential PET-OMat, first guess at the structure, which DFT may not use (17 atoms): 8 s on 4 vCPUs (Intel Xeon).", "The learned potential PET-OMat, screening and relaxations of candidate slabs, 4 runs (at most 96 atoms): from 49 s (1 face) to 5.3 min (12 faces) on 16 vCPUs, summing to 8.7 min.", "r²SCAN relaxation in a fixed cell, 8 runs (spin-polarised, cell with vacuum): from 75 s (34 atoms, 15 k-points, 6 steps) to 6.5 min (85 atoms, 16 k-points, 5 steps) on 16 vCPUs (AMD EPYC), summing to 22 min.", "r²SCAN single point, 21 runs (spin-polarised): from 22 s (34 atoms, 6 k-points, cell with vacuum) to 14 min (102 atoms, 40 k-points, cell with vacuum) on 16 vCPUs (AMD EPYC), summing to 1.7 h.", "r²SCAN single point, 3 runs (17 atoms, spin-polarised): from 73 s (120 k-points) to 1.8 min (132 k-points) on 4 vCPUs (AMD EPYC), summing to 4.7 min.", "r²SCAN single point with band energies (51 atoms, 18 k-points, bands at 18 k-points, spin-polarised, cell with vacuum): 2.6 min on 16 vCPUs (AMD EPYC).", "r²SCAN single point with band energies, 2 runs (17 atoms, bands at 1 k-point, spin-polarised): 20 s (36 k-points) and 28 s (64 k-points) on 4 vCPUs (AMD EPYC).", "HSE06 single point with band energies (17 atoms, 36 k-points, bands at 5 k-points, spin-polarised): 75 s on 16 vCPUs (AMD EPYC).", "HSE06 single point, 3 runs (spin-polarised, cell with vacuum): from 3.6 min (34 atoms, 6 k-points) to 13 min (51 atoms, 9 k-points) on 16 vCPUs (AMD EPYC), summing to 22 min.", "Together these used 42 vCPU-hours.", "These runs were for 5 cuts of its faces together."]}}